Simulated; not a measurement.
{"formula": "Ba4ZrO6", "space_group": "R-3c", "property": "surface energy and band edges", "of": {"face": "(0 1 -1 2)", "terminations": ["half a plane of Ba, with O at 0.80 Å beneath it as cut", "half a plane of Ba, with O at 0.80 Å beneath it as cut"]}, "method": {"name": "r²SCAN on a slab, with HSE06 for the band edges that are marked so", "program": "dft", "known_error": "In our tests on ten faces, ionisation energies were on average 0.4 eV off in HSE06 and 0.8 in r²SCAN, and up to 1.1 and 1.7 too low (MgO), and seven faces' affinities 0.3 and 0.4 eV off on average, and up to 0.9 and 1.2; the surface energy is untested."}, "notes": ["The cut leaves half of one plane on each side, and a face that ends in a whole plane can have very different values.", "The cut breaks 23.4 Ba–O (2.64 to 2.97 Å) bonds per nm², for the two new faces together.", "The slab's two sides end in the same planes, but their atoms may lie differently, so its energy and stress are their means, and any pair of numbers has one for each.", "The slab is bare and stoichiometric. A learned potential (PET-OMat) chose its cut and starting positions, from which r²SCAN relaxed it, with its middle held. A reconstruction may have been missed.", "The remaining notes are on the crystal's structure and ground state.", "The gap in r²SCAN is typically 20 to 30% too narrow, by our tests."], "values": {"mean_surface_energy_J_per_m2": 0.8, "ionisation_energy_eV": [3.1, 2.19], "electron_affinity_eV": [-0.49, -1.4], "ionisation_energy_hse06_eV": [3.68, 2.75], "electron_affinity_hse06_eV": [-0.9, -1.83], "mean_tensile_surface_stress_averaged_over_directions_N_per_m": 0.8, "outer_atoms_move_out_from_slab_middle_A": [{"Ba": -0.48}, {"Ba": 0.06}]}, "structure": {"cell": {"a": 10.412, "c": 12.926}, "sites": [["Ba", "6a", 0, 0, 0.25], ["Ba", "18e", 0.3611, 0, 0.25], ["Zr", "6b", 0, 0, 0], ["O", "36f", 0.0234, 0.1772, 0.4036]], "relaxed_in": "r²SCAN", "starting_structure": "a calculated one from the Materials Project", "slab": {"atoms": 66, "thickness_A": 15.8, "surface_cell": {"a": 7.4, "b": 10.41, "gamma": 90.0}}}, "ground_state": {"method": "r²SCAN", "program": "dft", "energy_above_hull_meV_per_atom": 53, "magnetic_order": "none"}, "notes_on_the_results": {"notes": ["The slab's lowest empty level lies 1.9 eV below the crystal's conduction band. It isn't counted as a state of the face, since it is bound by under 0.7 eV, if at all, and so probably spreads into the vacuum.", "Another cut of this face gives 0.92 J/m², as the mean of its two sides.", "Another cut of this face gives 0.84 J/m²."]}, "run_times": {"this_property": ["The learned potential PET-OMat, first guess at the structure, which DFT may not use (22 atoms): 9 s on 4 vCPUs (AMD EPYC).", "The learned potential PET-OMat, screening and relaxations of candidate slabs, 3 runs (at most 128 atoms): from 2.0 min (1 face) to 4.8 min (12 faces) on 16 vCPUs, summing to 8.8 min.", "r²SCAN relaxation in a fixed cell (44 atoms, 6 k-points, cell with vacuum, 5 steps): 17 s on 16 vCPUs (AMD EPYC).", "r²SCAN single point, 3 runs: from 15 s (22 atoms, 36 k-points) to 74 s (44 atoms, 6 k-points, cell with vacuum) on 4 vCPUs, summing to 1.8 min.", "r²SCAN relaxation in a fixed cell, 12 runs (cell with vacuum): from 26 s (66 atoms, 6 k-points, 6 steps) to 86 s (66 atoms, 9 k-points, 8 steps) on 16 vCPUs (AMD EPYC), summing to 9.2 min.", "r²SCAN single point, 20 runs: from 10 s (44 atoms, 16 k-points) to 43 s (66 atoms, 9 k-points, cell with vacuum) on 16 vCPUs (AMD EPYC), summing to 7.9 min.", "r²SCAN single point, 4 runs: from 19 s (22 atoms, 30 k-points) to 40 s (44 atoms, 4 k-points, cell with vacuum) on 4 vCPUs (AMD EPYC), summing to 2.1 min.", "r²SCAN single point with band energies, 6 runs (66 atoms, cell with vacuum): from 43 s (6 k-points, bands at 17 k-points) to 98 s (9 k-points, bands at 20 k-points) on 16 vCPUs, summing to 7.1 min.", "r²SCAN single point with band energies (22 atoms, 3×3×3 k-mesh, bands at 1 k-point): 12 s on 4 vCPUs (AMD EPYC).", "HSE06 single point with band energies (22 atoms, 3×3×3 k-mesh, bands at 2 k-points): 25 s on 16 vCPUs (AMD EPYC).", "HSE06 single point, 6 runs (44 atoms, 4 k-points, cell with vacuum): 52 to 91 s each on 16 vCPUs (AMD EPYC), summing to 6.4 min.", "Together these used 11 vCPU-hours.", "These runs were for 7 cuts of its faces together."]}}